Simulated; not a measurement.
{"formula": "SiC", "space_group": "P3m1", "property": "spin–orbit splittings at the band edges", "method": {"name": "r²SCAN with spin–orbit coupling", "program": "our DFT code", "known_error": "In our tests on 11 semiconductors with no atom heavier than tellurium, r²SCAN's split-off energies were typically 5% under the measured ones (in Carrier and Wei, arXiv:cond-mat/0403409), while its gaps are usually too narrow, and its spin splittings have had only one test against measurement (Sakano et al., arXiv:1205.3005)."}, "notes": ["The bands, and so the gap, were made self-consistent with spin–orbit coupling, with no atom moved.", "The remaining notes are on the crystal's structure and ground state.", "The gap in r²SCAN is typically 20 to 30% too narrow, by our tests."], "caution": "The crystal's structure or ground state is in some doubt; see the notes after the results.", "structure": {"cell": {"a": 3.078, "c": 47.85}, "sites": [["Si", "1a", 0, 0, 0], ["Si", "1a", 0, 0, 0.1053], ["Si", "1a", 0, 0, 0.2106], ["Si", "1a", 0, 0, 0.3159], ["Si", "1a", 0, 0, 0.5264], ["Si", "1a", 0, 0, 0.6842], ["Si", "1a", 0, 0, 0.8947], ["Si", "1b", "1/3", "2/3", 0.0527], ["Si", "1b", "1/3", "2/3", 0.2632], ["Si", "1b", "1/3", "2/3", 0.4211], ["Si", "1b", "1/3", "2/3", 0.6316], ["Si", "1b", "1/3", "2/3", 0.7368], ["Si", "1b", "1/3", "2/3", 0.8421], ["Si", "1c", "2/3", "1/3", 0.1579], ["Si", "1c", "2/3", "1/3", 0.3684], ["Si", "1c", "2/3", "1/3", 0.4737], ["Si", "1c", "2/3", "1/3", 0.579], ["Si", "1c", "2/3", "1/3", 0.7895], ["Si", "1c", "2/3", "1/3", 0.9474], ["C", "1a", 0, 0, 0.0395], ["C", "1a", 0, 0, 0.1447], ["C", "1a", 0, 0, 0.25], ["C", "1a", 0, 0, 0.3553], ["C", "1a", 0, 0, 0.5659], ["C", "1a", 0, 0, 0.7238], ["C", "1a", 0, 0, 0.9342], ["C", "1b", "1/3", "2/3", 0.0922], ["C", "1b", "1/3", "2/3", 0.3028], ["C", "1b", "1/3", "2/3", 0.4607], ["C", "1b", "1/3", "2/3", 0.671], ["C", "1b", "1/3", "2/3", 0.7763], ["C", "1b", "1/3", "2/3", 0.8816], ["C", "1c", "2/3", "1/3", 0.1975], ["C", "1c", "2/3", "1/3", 0.4079], ["C", "1c", "2/3", "1/3", 0.5132], ["C", "1c", "2/3", "1/3", 0.6185], ["C", "1c", "2/3", "1/3", 0.8291], ["C", "1c", "2/3", "1/3", 0.987]], "relaxed_in": "r²SCAN", "starting_structure": "a measured one from the Crystallography Open Database"}, "values": {"r²SCAN_gap_without_the_coupling_eV": 2.34, "r²SCAN_gap_with_the_coupling_eV": 2.34, "valence_top_at": "Γ", "conduction_bottom_at": "M", "valence_spin_splitting_meV": 0, "valence_spin_splitting_coefficient_α_eV_Å": "under 0.05", "conduction_spin_splitting_meV": 0, "conduction_spin_splitting_coefficient_α_eV_Å": "under 0.05"}, "measured": ["Measured on SiC (4H, P63mc): band gap 3.25 eV (300 K).", "Measured on SiC (phase not stated): band gap 3.0 eV (indirect).", "Measured on SiC (hexagonal, P63mc): band gap 2.99 eV (indirect)."], "ground_state": {"method": "r²SCAN", "program": "our DFT code", "energy_above_hull_meV_per_atom": 0, "magnetic_order": "none"}, "notes_on_the_results": {"notes": ["Without the coupling, neither edge is a threefold level that lies clear of the other bands, so no split-off energy is given.", "Spins at the valence edge: the band's two branches lie within 1 meV of each other. Near Γ they have no splitting that is linear in k, or one with a coefficient under 0.05 eV Å.", "Spins at the conduction edge: the band's two branches lie within 1 meV of each other. Near M they have no splitting that is linear in k, or one with a coefficient under 0.05 eV Å.", "The remaining notes are on the crystal's structure and ground state.", "Another structure of this formula is level with the crystal within the error of its estimate. The estimate rests on a stored DFT result in VASP's r²SCAN, shifted by a fit to the scale of our DFT code's r²SCAN. Only the shift depends on a structure that a learned potential relaxed."]}, "run_times": {"this_property": ["Our DFT code, r²SCAN+SOC single point with band energies (38 atoms, 64 k-points, with a search for the band edges over many further k-points): 69 s on 16 vCPUs (AMD EPYC)."]}}